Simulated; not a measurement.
{"formula": "K2LiVBr6", "space_group": "C2/m", "property": "altermagnetism and spin splitting", "method": {"name": "r²SCAN+U+rVV10 (U = 1 eV on V)", "program": "dft", "known_error": "Its classing of a given order agreed with a second analysis for all 137 antiferromagnets in our tests, so it is as sure as the calculated order and structure."}, "notes": ["In the calculated order, spins are opposed in all of the V–V pairs at 6.47 Å and in none at 7.16 Å. The real crystal's pattern can be another.", "The remaining notes are on the crystal's structure and ground state.", "In our tests on five chlorides and bromides, the gap in r²SCAN with a U was up to 1.5 eV too narrow.", "r²SCAN+U+rVV10 can choose the wrong magnetic order, or give one to a crystal that really has none.", "With a U, an order of the d orbitals can distort a crystal far more than it really does."], "structure": {"cell": {"a": 12.354, "b": 7.257, "c": 6.465, "beta": 100.97}, "sites": [["K", "4i", 0.3319, 0, 0.2686], ["Li", "2a", 0, 0, 0], ["V", "2c", 0, 0, 0.5], ["Br", "4i", 0.1684, 0, 0.8029], ["Br", "8j", 0.0854, 0.2453, 0.3004]], "relaxed_in": "r²SCAN+U+rVV10 (U = 1 eV on V)", "starting_structure": "a calculated one, made by putting other elements into a structure from the Materials Project or the Crystallography Open Database and relaxing it with the learned potential PET-OMat"}, "values": {"is_altermagnet": false, "largest_spin_moment_within_a_sphere_μB": 1.84}, "ground_state": {"method": "r²SCAN+U+rVV10", "program": "dft", "energy_above_hull_meV_per_atom": 0, "magnetic_order": "antiferromagnetic"}, "notes_on_the_results": {"notes": ["It isn't an altermagnet, since a translation takes one spin's atoms to the other's, which makes the two spins' bands the same at every k-point. None of the orders that were searched is one.", "The remaining notes are on the crystal's structure and ground state.", "The crystal's relaxation began in space group P-3m1 with 10 atoms in the primitive cell, and didn't keep that symmetry."]}}